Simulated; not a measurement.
{"formula": "K2Sb4S7", "space_group": "C2/c", "property": "refractive index and optical absorption", "method": {"name": "r²SCAN+rVV10 by independent particles, moved to HSE06's gap, without excitons, local fields, phonons or spin–orbit coupling", "program": "dft", "known_error": "In our tests on 54 crystals with direct gaps over 1.2 eV, it missed the refractive index measured below the gap by 3% on average, while Abbe numbers were about a quarter too high, and absorption near the edge was often only half the measured."}, "notes": ["If p, d or f levels of Sb form a band edge, spin–orbit coupling mixes them, which can brighten a weak or forbidden transition, though not one that parity forbids, and can shrink the spread between polarisations.", "The onsets share the error of HSE06's gap. In our tests on 150 semiconductors to which it gave 1 to 4 eV, HSE06 missed the measured gap by 0.3 eV on average, and was up to about 1 eV too narrow in ionic ones.", "Coordinates of k are in the reciprocal axes of the conventional cell.", "The remaining notes are on the crystal's structure and ground state.", "The gap in r²SCAN+rVV10 is typically 20 to 30% too narrow, by our tests."], "caution": "The crystal's structure or ground state is in some doubt; see the notes after the results.", "structure": {"cell": {"a": 10.029, "b": 7.959, "c": 17.611, "beta": 95.43}, "sites": [["K", "8f", 0.1647, 0.1141, 0.2049], ["Sb", "8f", 0.0059, 0.375, 0.6189], ["Sb", "8f", 0.1722, 0.0273, 0.4675], ["S", "4e", 0, 0.491, 0.25], ["S", "8f", 0.0264, 0.2037, 0.0392], ["S", "8f", 0.1158, 0.1249, 0.8436], ["S", "8f", 0.2274, 0.2477, 0.6293]], "relaxed_in": "r²SCAN+rVV10", "starting_structure": "a measured one from the Crystallography Open Database"}, "values": {"refractive_index_at_long_wavelengths": 2.65, "electronic_permittivity": 7.03, "refractive_index_at_589_nm": 2.94, "refractive_index_at_589_nm_by_polarisation": {"at 23° from a": 2.7, "along b": 2.92, "at 18° from c": 3.19}, "birefringence_at_long_wavelengths": 0.363, "birefringence_at_589_nm": 0.497, "abbe_number": null, "onset_of_direct_absorption_at_1_per_μm_eV": 2.4, "onset_above_band_gap_eV": 0.32, "onset_of_direct_absorption_at_10_per_μm_eV": 2.94, "direct_absorption_at_589_nm_per_μm": 0, "efficiency_of_an_ideal_solar_cell_0.5_μm_thick_by_direct_absorption_percent": 12.1}, "ground_state": {"method": "r²SCAN+rVV10", "program": "dft", "energy_above_hull_meV_per_atom": 0, "magnetic_order": "none"}, "notes_on_the_results": {"notes": ["Every transition is moved up by 0.50 eV, which makes the least direct gap 2.31 eV, as in HSE06. The band gap in HSE06 is 2.08 eV, and without phonons nothing is absorbed between the two.", "The transition across r²SCAN+rVV10's least direct gap, at a point near k = (0.89, 0.18, 0.23), is weak: its Kane energy 2|p|²/m is 0.06 eV, as a mean over polarisations. The first transition at that point whose mean Kane energy is 1 eV or more lies 0.88 eV higher.", "Some polarisation reaches 1 per μm at 2.36 eV, and at 2.54 eV all of them do, a spread of 0.18 eV.", "Up to 9 eV, the mean ε₂, smoothed, has a peak of 11 at 4.1 eV.", "The mean index rises by 0.3390 from 656 to 486 nm, for an Abbe number of 5.7, which doesn't count, since the crystal absorbs at or near those wavelengths.", "Sunlight (AM1.5G) offers 12.9 mA/cm² above the band gap of 2.08 eV, of which a film 500 nm thick on a mirror, with no reflection at its front, absorbs 7.5. With only the radiative loss of a perfect absorber with that gap, a film's efficiency would be 12.1%.", "The remaining notes are on the crystal's structure and ground state.", "Learned potentials relaxed some other structures of this formula and put them higher, and DFT didn't calculate them, so one may still be lower."]}, "run_times": {"this_property": ["HSE06 single point with band energies (26 atoms, 16 k-points, bands at 2 k-points): 94 s on 32 vCPUs (AMD EPYC).", "r²SCAN+rVV10 single point with independent-particle optics, 2 runs (26 atoms, 30 k-points): 26 s (1 k-point for the optics, 47 empty bands) and 5.9 min (125 empty bands) on 16 vCPUs (Intel Xeon).", "Together these used 2.5 vCPU-hours."]}}